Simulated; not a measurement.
{"formula": "Mn2RhPd9", "space_group": "P4/mmm", "property": "orbital make-up of the electronic states", "method": {"name": "r²SCAN, with Löwdin's projections of the states", "program": "our DFT code", "known_error": "In our tests on 61 crystals, our DFT code and VASP agreed within 0.05 eV on a centre and 1 point on a share nine times in ten, but another choice of orbitals often changes a share by 10 to 60% of itself, and typically moves a centre by 0.1 eV, or by 0.3 for an early metal's d and 0.7 for a metal's p."}, "notes": ["Our DFT code projects the states on free atoms' orbitals, made orthogonal by Löwdin's method, and our own script averages over energy, so counts and shares are approximate.", "A shell's centre is the mean energy of the middle 80% of its filled states, over all its element's atoms, and its marks are the means around their 10% and 90% points. Its count includes its share of the bonds, so a formally empty shell has one too.", "Energies are from the Fermi level, and states are counted down to −12 eV. A shell may have gaps between its marks, so its centre is a mean and needn't be a level. Weight in a distant band can pull a mark far out, and the centre too.", "Densities of states are of both spins, and are converged to about 5%, except beside narrow peaks and in dips. Those at the Fermi level are averaged over about 0.1 eV, so beside a steep edge they take in its tail.", "The rest of the states lies in shells that aren't named, such as most elements' outer s, or in no orbital, as between the atoms. Most metals' empty p shells aren't projected on, so their neighbours' counts and shares take in part of that weight.", "The remaining notes are on the crystal's structure and ground state.", "r²SCAN can give a metal moments that are too large, or that the real one lacks, and can choose the wrong order."], "caution": "The crystal's structure or ground state is in some doubt; see the notes after the results.", "structure": {"cell": {"a": 3.889, "c": 11.761}, "sites": [["Mn", "2g", 0, 0, 0.3354], ["Rh", "1a", 0, 0, 0], ["Pd", "1c", 0.5, 0.5, 0], ["Pd", "2e", 0, 0.5, 0.5], ["Pd", "2h", 0.5, 0.5, 0.3329], ["Pd", "4i", 0, 0.5, 0.1662]], "relaxed_in": "r²SCAN", "starting_structure": "a calculated one from the Alexandria database"}, "values": {"filled_shells": {"Mn 3d": {"electrons_per_atom": 5.4, "centre_eV": -2.84, "lower_mark_eV": -4.6, "upper_mark_eV": -1.0}, "Rh 4d": {"electrons_per_atom": 8.2, "centre_eV": -2.39, "lower_mark_eV": -4.8, "upper_mark_eV": -0.4}, "Pd 4d": {"electrons_per_atom": 9.3, "centre_eV": -2.74, "lower_mark_eV": -4.7, "upper_mark_eV": -0.7}}, "states_at_the_fermi_level_per_eV_per_atom": 0.8, "mean_states_per_eV_per_atom_in_ranges_from_the_fermi_level": {"−1.5 to 0 eV": 1.49, "−0.3 to 0 eV": 0.97, "0 to 0.3 eV": 0.64, "0 to 1.5 eV": 0.42}, "shares_at_the_fermi_level_percent": {"Pd 4d": 72, "Rh 4d": 15, "Mn 3d": 2, "the rest": 11}, "states_at_the_fermi_level_per_eV_per_atom_of_its_element": {"Mn 3d": 0.12, "Rh 4d": 1.42, "Pd 4d": 0.77}}, "ground_state": {"method": "r²SCAN", "program": "our DFT code", "energy_above_hull_meV_per_atom": 38, "magnetic_order": "ferromagnetic"}, "notes_on_the_results": {"notes": ["Within 1.5 eV of the Fermi level the density of states, per eV and atom and averaged over about 0.1 eV, is highest (1.98) at the lower end of that range. Within 1.5 eV of the Fermi level it is lowest (0.26) at the upper end of that range.", "The remaining notes are on the crystal's structure and ground state.", "The ground state leaves out spin–orbit coupling, which is strong on Rh, and can change or remove the moments, and with them the order and any gap."]}, "run_times": {"this_property": ["Our DFT code, r²SCAN single point with density of states (12 atoms, 243 k-points, 1,734-point k-mesh for the density of states, spin-polarised): 39 s on 16 vCPUs (AMD EPYC)."]}}